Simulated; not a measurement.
{"formula": "B4C", "space_group": "Cm", "property": "point defect", "of": {"defect": "S on C's site", "site": ["C", "2a", 0.1965, 0, 0.9945]}, "method": {"name": "HSE06 supercell at one k-point, with the atoms relaxed from where r²SCAN left them after a search in PBEsol, and corrected for its size, with r²SCAN's changes of energy in a larger supercell of 315 atoms", "program": "VASP 6.6.1, with our DFT code for the band gap and the permittivities, and pydefect 0.10.1 for the correction", "known_error": "This sort of defect wasn't checked systematically, but donors' levels deeper than 0.1 eV were 0.3 eV from measured ones on average, and anion vacancies' 0.5 eV; those tests had no larger supercell and no relaxation in the hybrid. This method failed a later check on impurities of many sorts, though it would have passed without the cases in Ge. It missed 11 of 52 measured levels, and we allowed at most a fifth. With each missed one put at a band edge, it was off by 17% of the gap on average, and a guess of mid-gap by 24%. That leaves out 54 more, which it hadn't settled or hadn't been run for. Of the 33 in hosts other than Ge it missed 2, and was off by 9%, against that guess's 24%."}, "notes": ["Only the nearest neighbours are listed, so longer bonds may be left out. An element's sites are numbered in the order in which the structure lists them.", "The remaining notes are on the crystal's structure and ground state.", "The gap in r²SCAN is typically 20 to 30% too narrow, by our tests."], "caution": "Some of these results are doubtful; see the notes after them.", "structure": {"cell": {"a": 8.753, "b": 5.594, "c": 5.045, "beta": 118.8}, "sites": [["B", "2a", 0, 0, 0], ["B", "2a", 0.1853, 0, 0.6569], ["B", "2a", 0.3835, 0, 0.6313], ["B", "2a", 0.694, 0, 0.8085], ["B", "4b", 0.0249, 0.1625, 0.324], ["B", "4b", 0.1327, 0.2567, 0.1186], ["B", "4b", 0.251, 0.2543, 0.5142], ["B", "4b", 0.3567, 0.161, 0.3041], ["C", "2a", 0.1965, 0, 0.9945], ["C", "2a", 0.5729, 0, 0.9234], ["C", "2a", 0.8176, 0, 0.701]], "relaxed_in": "r²SCAN", "starting_structure": "a calculated one from the Alexandria database"}, "values": {"host_band_gap_eV": 3.79, "stable_charges": [2, 0, -1, -2], "transition_levels": [{"charges": "+2/0", "above_valence_band_eV": 1.86, "below_conduction_band_eV": 1.93}, {"charges": "0/-1", "above_valence_band_eV": 3.09, "below_conduction_band_eV": 0.7}, {"charges": "-1/-2", "above_valence_band_eV": 3.27, "below_conduction_band_eV": 0.52}]}, "ground_state": {"method": "r²SCAN", "program": "our DFT code", "energy_above_hull_meV_per_atom": 0, "magnetic_order": "none"}, "notes_on_the_results": {"notes": ["Charges from +2 to −2 were calculated, in a supercell of 120 atoms whose images lie 10.1 Å apart. There, at one mean-value k-point, away from Γ, VASP relaxed 54 defect structures with PBEsol, and then, with r²SCAN, the best at each charge that the defect held. A relaxation stops, often at its first step in the second functional, once it is predicted to gain under 4 meV more in the first or 8 meV in the second, and that gain is counted. One that runs out of steps may have up to 50 meV left. The size correction (after Kumagai and Oba) uses a static permittivity of 7.3 to 8.2 by axis. Each of three sites of C had its own search through the charges. The numbers here are for the site C1, on which the defect costs least in r²SCAN, to within 0.05 eV, at a charge of 0.", "VASP then relaxed the perfect cell and five of the defect's structures in HSE06, on the same lattice. The perfect cell's atoms hardly moved. The valence-band top is the perfect cell's highest level, moved by r²SCAN's step from its k-point to the true top. The gap of 3.79 eV is HSE06's by our DFT code on r²SCAN's structure, less the 0.01 eV by which relaxing narrowed it at the cell's k-point.", "With r²SCAN, VASP also relaxed the states that are stable or nearly so in a larger supercell, of 315 atoms whose images lie 13.3 Å apart, and corrected them likewise. That changed their energies by −0.08 eV at +2, −0.04 eV at +1, −0.08 eV at 0, −0.05 eV at −1 and −0.01 eV at −2. HSE06 wasn't run in that cell, and its energies at those charges are given the same changes.", "As the Fermi level rises through the gap, the defect's charge goes from +2 to 0, then −1, then −2. (+2/0) lies 1.86 eV above the valence-band top and 1.93 eV below the conduction-band bottom. It takes more than one electron at once (negative U), and there the charge +1 lies 0.36 eV higher. (0/−1) lies 3.09 eV above the valence-band top and 0.70 eV below the conduction-band bottom. (−1/−2) lies 3.27 eV above the valence-band top and 0.52 eV below the conduction-band bottom.", "Counting from the valence-band top, the study from r²SCAN's energies, in HSE06's gap of 3.80 eV on r²SCAN's structure, has (+2/0) at 1.89 eV; (0/−1) at 3.06 eV; (−1/−2) at 3.35 eV.", "At a charge of +2, it has 6 B at 1.84 to 1.99 Å, where C had 6 B at 1.66 to 1.76 Å. At a charge of 0, it has 5 B at 1.79 to 2.05 Å, where C had 6 B at 1.66 to 1.76 Å (of which 2 B are now 2.40 to 2.46 Å away), and lies 0.6 Å off the site. At a charge of −1, with one unpaired electron and 56% of the atoms' spin on one S and five B, it has 5 B at 1.78 to 2.10 Å, where C had 6 B at 1.66 to 1.76 Å (of which 2 B are now 2.45 to 2.54 Å away), and lies 0.8 Å off the site. At a charge of −2, it has 4 B at 1.78 to 1.88 Å, where C had 6 B at 1.66 to 1.76 Å (of which 3 B are now 2.45 to 2.67 Å away), and lies 0.9 Å off the site.", "The defect's own relaxation in HSE06 gained 0.00 eV at +2, 0.01 eV at +1, 0.01 eV at 0, 0.02 eV at −1 and 0.01 eV at −2.", "The following capture's numbers are only for information, and aren't settled, since one of its two states isn't counted as stable. At a charge of +1 the defect can capture a hole from the valence-band top, which frees 2.21 eV. The atoms then move, by 1.0 amu^½ Å in mass-weighted distance, and give 0.41 eV to phonons, so the emission peaks at 1.80 eV. Of that relaxation, 0.06 eV is the correction for the cell's size, mostly for the ions' polarisation beyond it. The motion and its forces are only those within the cell. By the forces that set off that motion, the phonons' mean energy is 76 meV, and so the Huang–Rhys factor is 5.4. That makes the band 0.42 eV wide at half its height in the cold, and 0.44 eV at 300 K. The two states' parabolas cross 2.0 eV up, which is the classical barrier to capture without light. Any error in HSE06's gap passes into these energies. This capture is at the level (+2/+1), 2.21 eV above the valence-band top and 1.58 eV below the conduction-band bottom. That isn't among the levels above, since the state at a charge of +1 misses being stable by 0.36 eV where it comes nearest. In that state, with one unpaired electron and 43% of the atoms' spin on one S and two B, it has 6 B at 1.79 to 2.13 Å, where C had 6 B at 1.66 to 1.76 Å.", "The levels on the other sites are only for information, and are from r²SCAN's energies in the first supercell, counted from HSE06's valence-band top. On C2 it costs 0.11 eV less in mid-gap, and has (+2/+1) at 1.84 eV; (+1/0) at 3.04 eV. On C3 it costs 0.05 eV less in mid-gap, and has (+2/+1) at 1.67 eV; (+1/0) at 2.90 eV.", "The charge −1 is stable by only 0.09 eV, which is within this method's error, so it may not be stable at all. HSE06 often makes so wide a gap too narrow, by a few tenths of an eV or, in the widest, by over 2 eV, so levels may lie further from one edge or both than is given, and one just inside the true gap may be missed.", "The functionals r²SCAN, HSE06 and DD-RSH-CAM agree that this defect can turn positive (a donor level) or negative (an acceptor level), and that it is stable at a charge of +2, 0, −1 and −2. A level counts here however deep it is, and needn't dope the crystal. Of the levels that can be compared, (−1/−2) differs most: r²SCAN, HSE06 and DD-RSH-CAM put it 88%, 86% and 84% of the way up their gaps, and differ by 4% of the gap. These results aren't independent: each hybrid starts from r²SCAN's structures and spins and tries no other charge, and r²SCAN takes HSE06's band edges."]}, "run_times": {"this_property": ["Our DFT code, r²SCAN single point (15 atoms, 80 k-points): 5 s on 4 vCPUs (AMD EPYC).", "Our DFT code, HSE06 single point with band energies (15 atoms, 60 k-points, bands at 4 k-points): 23 s on 16 vCPUs (AMD EPYC).", "Our DFT code, r²SCAN single point with band energies (15 atoms, 180 k-points, bands at 4 k-points): 7 s on 4 vCPUs (AMD EPYC).", "Our DFT code, r²SCAN DFPT Γ-point phonons, permittivity and Born charges with their ground state (15 atoms, 80 k-points, further k-points of its own for the field's response): 17 s on 16 vCPUs (AMD EPYC).", "pydefect, finite-size charge corrections, 47 runs: 2 to 5 s each on 4 vCPUs, summing to 1.8 min.", "Its runs, timed or not, include those on the perfect crystal, and the semilocal search for the defect's structures."]}}